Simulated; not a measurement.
{"formula": "BaCu2CdF8", "space_group": "I422", "property": "effective masses", "method": {"name": "r²SCAN without spin–orbit coupling or phonons, as the bare bands' conductivity masses, averaged over each edge's carriers at 300 K", "program": "The DFT code and BoltzTraP2 26.3.1"}, "notes": ["A carrier's mass is the harmonic mean over directions.", "The distance to the next band is the least at one k-point, among the states within 0.1 eV of the edge.", "The moments are held in their order, which a real crystal may have lost at 300 K. Another order, even of nearly the same energy, can halve or double a heavy mass.", "Values are capped at 50 mₑ. A heavier mass is only rough, and the interpolation's noise can make it far too light.", "The remaining notes are on the crystal's structure and ground state.", "r²SCAN can choose the wrong magnetic order, or give one to a crystal that really has none."], "caution": "Some of these results are doubtful; see the notes after them.", "structure": {"cell": {"a": 5.701, "c": 10.417}, "sites": [["Ba", "2a", 0, 0, 0], ["Cu", "4d", 0, 0.5, 0.25], ["Cd", "2b", 0, 0, 0.5], ["F", "16k", 0.1469, 0.3105, 0.3751]], "relaxed_in": "r²SCAN", "starting_structure": "a calculated one, made by putting other elements into a structure from the Materials Project or the Crystallography Open Database and relaxing it with the learned potential PET-OMat"}, "values": {"electron_mass_mₑ": "over 50", "electron_masses_by_direction_mₑ": {"in the ab plane": "over 50", "along c": "over 50"}, "electron_density_of_states_mass_mₑ": 32, "effective_density_of_conduction_states_at_300_K_per_cm3": 4.4e+21, "distance_to_the_next_conduction_band_of_its_spin_eV": 0.0, "hole_mass_mₑ": "over 50", "hole_masses_by_direction_mₑ": {"in the ab plane": "over 50", "along c": "over 50"}, "hole_density_of_states_mass_mₑ": 37, "effective_density_of_valence_states_at_300_K_per_cm3": 5.7e+21, "distance_to_the_next_valence_band_of_its_spin_eV": 0.0}, "ground_state": {"method": "r²SCAN", "program": "dft", "energy_above_hull_meV_per_atom": 30, "magnetic_order": "antiferromagnetic"}, "notes_on_the_results": {"notes": ["Electrons: 57 mₑ in the ab plane and 240 along c, with a harmonic mean of 77. Their density-of-states mass, with all bands and valleys, is 31.6 mₑ. Two bands of one spin meet at the edge, to within 5 meV.", "Holes: 63 mₑ in the ab plane and 57 along c, with a harmonic mean of 61. Their density-of-states mass, with all bands and valleys, is 37.0 mₑ. At the edge's own wavevector, the next band of its spin lies 0.03 eV lower. Among the states within 0.1 eV of the edge, that vertical distance falls to zero.", "The gap of these bands, 2.48 eV, is well under HSE06's, 5.42, but HSE06 can overstate the gaps of such compounds, so either may be the nearer.", "The magnetic cell is twice as large as the crystal's primitive cell. That folds the bands, so the next band can be the same one, brought from another wavevector.", "The remaining notes are on the crystal's structure and ground state.", "Without a U, the gap in r²SCAN of a compound with moments on an open d shell can be several times too narrow."], "on_the_method": {"known_error": "We have no test on magnets or on bands as narrow as its electrons' and holes', whose masses depend strongly on the functional, and whose real carriers often hop as small polarons."}}, "run_times": {"this_property": ["r²SCAN single point with band energies, 5 runs (24 atoms, 128 k-points, spin-polarised): from 17 s (bands at 24 k-points) to 1.8 min (bands at 320 k-points) on 16 vCPUs, summing to 4.4 min.", "BoltzTraP2, band interpolation and Boltzmann transport (24 atoms, 20 bands, 24 irreducible k-points): 8 s on 4 vCPUs (AMD EPYC).", "Together these used 71 vCPU-minutes."]}}